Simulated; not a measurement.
{"formula": "Ta5Ge3", "space_group": "I4/mcm", "property": "relaxed structure and ground state", "method": {"name": "r²SCAN", "program": "dft", "spin_orbit_shift_from": {"band gap": "r²SCAN+SOC", "formation energy": "r²SCAN+SOC"}, "in_general": "The crystal is relaxed with density functional theory in a plane-wave PAW code, using r²SCAN, a meta-GGA functional, with spin. DFT starts from a learned potential's guess (PET-MAD or PET-OMat) where that lies near the starting structure, and from the starting structure too where the guess goes far. A few collinear magnetic orders are tried wherever a moment survives, and the relaxation keeps the starting symmetry unless such an order lowers it. All this is at 0 K, for perfectly ordered crystals, without zero-point energy, spin–orbit coupling, a Hubbard U or long-range dispersion forces."}, "structure": {"cell": {"a": 6.627, "c": 12.023}, "sites": [["Ta", "4c", 0, 0, 0], ["Ta", "16l", 0.1608, 0.6608, 0.1539], ["Ge", "4a", 0, 0, 0.25], ["Ge", "8h", 0.364, 0.864, 0]], "relaxed_in": "r²SCAN", "starting_structure": "a calculated one from the Materials Project", "before_relaxation": {"space_group": "I4/mcm", "cell": {"a": 6.635, "c": 12.017}, "sites": [["Ta", "4c", 0, 0, 0], ["Ta", "16l", 0.1608, 0.6608, 0.1538], ["Ge", "4a", 0, 0, 0.25], ["Ge", "8h", 0.3641, 0.8641, 0]]}}, "values": {"volume_Å3_per_atom": 16.5, "density_g_per_cm3": 14.12, "formation_energy_eV_per_atom": -0.418, "cohesive_energy_eV_per_atom": 6.85, "band_gap_eV": 0.0, "formation_energy_with_spin_orbit_eV_per_atom": -0.428, "band_gap_with_spin_orbit_eV": 0.0, "magnetic_order": "none"}, "notes_on_the_results": {"notes": ["Relaxed Ta₅Ge₃: space group I4/mcm, 16 atoms in the primitive cell, 16.50 Å³ per atom, 14.12 g/cm³", "Neighbours: Ta1 has 6 Ge (4 at 2.58 and 2 at 3.01 Å) and 8 Ta at 3.10 Å. Ta2 has 5 Ge (1 at 2.66, 2 at 2.71 and 2 at 2.74 Å) and 10 Ta at 2.85 to 3.52 Å. Ge1 has 10 Ta (8 at 2.74 and 2 at 3.01 Å). Ge2 has 1 Ge at 2.55 Å and 8 Ta (2 at 2.58, 2 at 2.66 and 4 at 2.71 Å).", "Formation energy: −0.418 eV per atom, from bcc Ta (space group Im-3m) and Ge (space group Fd-3m).", "Magnetism: no moments. No lower state came from starting with parallel spins.", "Band gap (r²SCAN): none, so it is a metal. The density of states at the Fermi level, averaged over about 0.1 eV, is 0.38 per eV per atom.", "In r²SCAN it is a metal with spin–orbit coupling and without it. The coupling hardly changes the density of states at the Fermi level.", "In r²SCAN the coupling lowers the formation energy by 0.010 eV per atom, to −0.428."]}, "run_times": {"this_calculation": ["r²SCAN single point, 5 runs (16 atoms): from 7 s (147 k-points, light settings) to 18 s (32 k-points, spin-polarised) on 4 vCPUs, summing to 64 s.", "r²SCAN relaxation (16 atoms, 144 k-points, 5 steps): 13 s on 16 vCPUs (AMD EPYC).", "r²SCAN single point with band energies (16 atoms, 200 k-points, bands at 90 k-points): 27 s on 4 vCPUs (Intel Xeon 6975P-C).", "r²SCAN single point with density of states (16 atoms, 75 k-points, 600-point k-mesh for the density of states): 39 s on 4 vCPUs (AMD EPYC 7R43).", "r²SCAN+SOC single point with density of states (16 atoms, 75 k-points, 600-point k-mesh for the density of states): 4 s on one H100 GPU.", "Together these used 12 vCPU-minutes and 4 s of an H100."]}}